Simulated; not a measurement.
{"defect": "N in place of O", "place": "2.8 Å into the amorphous HfO₂ from interface 1, amorphous HfO₂ under amorphous SiO₂", "stack": "amorphous HfO₂ on amorphous SiO₂", "series": ["N on the O site in a stack of amorphous HfO₂ on amorphous SiO₂, by its depth at interface 1, amorphous HfO₂ under amorphous SiO₂"], "model": "The clean cell has 225 atoms and is 11.0 × 11.0 Å in the plane. It repeats 12 Å of amorphous HfO₂ and 12 Å of amorphous SiO₂, with no vacuum. The periodic stack has 12 Å of amorphous HfO₂ and 12 Å of amorphous SiO₂, with two abrupt interfaces and no hydrogen. Both glasses were melted and quenched together, with walls to keep their cations from mixing, on the learned potential NEP89, and then annealed on the learned potential PET-MAD, while a restraint kept the layers from polarising along the normal. This one was chosen from 12 that r²SCAN relaxed, by their energies, gaps, built-in fields and odd coordinations. r²SCAN aged it by keeping whichever of 441 local disturbances lowered it, and relaxed its atoms and its period at a fixed area. It is one model of many possible local structures.", "method": "Plane-wave PAW DFT in our DFT code, with waves that fade out about a cutoff of 510 eV and end at 561, the one k-point (¼, ¼, ¼) and 0.01 eV of Gaussian smearing. The meta-GGA r²SCAN and the screened hybrid HSE06 each relaxed all the atoms, at a fixed lattice. The learned potential PET-MAD, which knows no charge, relaxed 46 starts near this site and proposed 12 forms. Rough neutral single points, and then the relaxed states' orbitals, suggested which charges could be stable with the Fermi level between about -0.3 and 5.8 eV on HSE06's scale below. No charge past ±4 was tried, nor past ±2 in a cell that differs from the clean one only by an O atom or an added H. This case is an exception, as its search went on to +5. r²SCAN relaxed the likeliest forms, and some that were built by rule, with the charge +5, +4, +3, +2, +1, 0, −1, −2 or −3. In each charge that it held, it also relaxed any new form among the lowest two that another learned potential found from those forms and 32 or more distortions. That search had two rounds, whose starts and forms are counted together, repeats included. The second had more and other distortions, and handed up to twice as many forms to r²SCAN. In the end, in the model of the images, one Gaussian and its dipole were replaced, unless that gave a lower energy, by three Gaussian charges of either sign, at the defect's centre and 4 Å above and below it, which add up to its own and are fitted to the far atoms' potential. The forms were then ranked again. HSE06 relaxed the lowest of them and further starts, with the charge +5, +4, +3, +2, +1, 0 or −1. Each charge's lowest state was then solved again, in every functional, with a free spin and a search for lower electronic states. A charge counts only if it stays at the defect. Its periodic images are removed by this study's own solution of Komsa and Pasquarello's model, with a Gaussian charge and a fitted dipole between layers of calculated permittivity, lined up at the far atoms. As a check, HSE06 relaxed each state again in a cell of twice the area, without that search. A layer's band edges are calculated apart, in the same functional on a k-mesh, and lined up by the potential at its inner atoms. They are the bulk material's, and lack a thin layer's confinement, though a monolayer's are those of the lone sheet. A crystal's have r²SCAN's shift from spin–orbit coupling, which nothing else has, and a glass's lie in the tails of its bands. No energy has vibrations or temperature.", "known_errors": "Against 10 measured levels of dangling bonds at Si and SiC under SiO₂, HSE06 was 0.58 eV off on average (28% of the gap). That failed our check, as it did no better between like cases than predicting no change. On Si its +1/0 levels were on average 0.31 eV too low (28%), and its 0/−1 levels 0.13 eV too high (12%). On SiC those of a C adatom over a second-layer C, which may not be the measured centre, were 2.01 eV too high (62%). Against 46 measured levels of main-group defects in bulk crystals, placed in the middle of such stacks' channels, HSE06 gave a value for 43, and was 0.13 eV off on average (7% of the gap). That missed our marks, but beat predicting no change between like cases. Against 24 measured levels of transition metals placed likewise, HSE06 was 0.18 eV off on average (13% of the gap). That passed our check. Against 9 measured levels in insulators, which are less surely assigned, HSE06 gave a value for 7, and was 0.54 eV off on average (8% of the insulator's calculated gap), mostly too low. That missed our marks, but beat predicting no change between like cases. Against 36 measured valence offsets at insulators, HSE06 was 0.73 eV off on average (36% of their size), mostly too low. That missed our marks, but beat predicting no change between like cases. HSE06's isotropic hyperfine couplings were a median of 22% from 9 measured ones. That missed our marks, but beat predicting no change between like cases. This stack's HSE06 barrier for holes from amorphous HfO₂ into amorphous SiO₂, as a mean over its interfaces, is 0.37 eV (36%) under the median of 2 laboratories' measurements. A 4×4 k-mesh moved r²SCAN's formation energies of seven defects by up to 0.03 eV (about 1%) in a stack on Si that is 12 Å wide, and a Si vacancy's by 0.18 eV (about 5%) in one of 11 Å. The search for forms had one round unless the method says two, and it can miss a lower one, above all in a glass. After one round, a harder search put some charge over 0.1 eV lower in r²SCAN in 18 of 70 random defects, by 0.55 eV on average (19% of those formation energies) and up to 1.3. After two, a third round did so in 8 of 50 others, by 0.47 eV on average (23% of those formation energies) and up to 1.0. A state with fewer than two unpaired electrons had our DFT code's light search for lower electronic states, and its standard one lowered none of 180 such states. In 139 defects, VASP's r²SCAN levels on the same structures differed by 0.02 eV on average (0.8% of the first layer's HSE06 gap).", "notes": ["In HSE06 these atoms have left their sites in the clean stack, by up to 2.6 Å: in charge +5, N226; in charge +4 and +2, N226 and O79. The energies and levels of such a charge include that rearrangement.", "In charge +5 the atoms ended in different forms in HSE06 and r²SCAN, so part of their difference is one of structure.", "In HSE06's charge +5 and +3 the stack has rebonded well beyond the defect, and an atom over 5 Å away has moved by over 1 Å. Its energy and levels include that rearrangement.", "In HSE06's charge +5, +4 and +3 the atoms that have moved or rebonded reach nearly or right across the cell, so that form may need its own periodic images. ", "A level within about 1 eV of an edge of amorphous HfO₂ may be that of a carrier which the glass traps by itself, beside the defect."], "conventions": "Edges, levels and orbitals count from each functional's own valence edge of amorphous HfO₂, where that layer comes nearest to the defect. A formation energy has the Fermi level there, and exchanges atoms with N₂ molecules and O₂ molecules. Atoms keep their numbers in the clean stack. The near atoms' places count from the defect's centre, with z across the layers. Each is at its periodic image nearest that, so a bond may cross the cell's edge. An IAO charge is an atom's charge in our DFT code's intrinsic atomic orbitals. A distortion includes any shift of whole layers against each other, which so small a cell can exaggerate.", "the_site_in_the_clean_stack_in_HSE06": {"atoms": [{"atom": "O80", "bonds_angstrom": ["Hf 2.050", "Hf 2.110", "Hf 2.132"], "bond_angles_degrees": [105.7, 122.8, 130.4], "iao_charge": -0.8}]}, "band_edges_eV": {"HSE06": {"amorphous HfO₂": {"valence": 0.0, "conduction": 5.55}, "amorphous SiO₂": {"valence": -0.79, "conduction": 6.68}}, "HISS": {"amorphous HfO₂": {"valence": 0.0, "conduction": 6.36}, "amorphous SiO₂": {"valence": -0.89, "conduction": 7.65}}, "TASK": {"amorphous HfO₂": {"valence": 0.0, "conduction": 5.32}, "amorphous SiO₂": {"valence": -0.8, "conduction": 7.69}}, "r²SCAN": {"amorphous HfO₂": {"valence": 0.0, "conduction": 4.44}, "amorphous SiO₂": {"valence": -0.71, "conduction": 5.66}}}, "lowest held charges as the Fermi level rises through the gap of amorphous HfO₂": {"HSE06": ["+5", "+4", "+1", "0", "−1"], "HISS": ["+5", "+4", "+1", "0", "−1"], "TASK": ["+5", "+4", "+2", "+1", "0", "−1"], "r²SCAN": ["+4", "+2", "+1", "0", "−1"]}, "charge_transition_levels": [{"charges": "+5/+4", "eV": {"HSE06": 0.73, "HISS": 1.05, "TASK": 0.31, "r²SCAN": -0.1}, "against amorphous HfO₂": {"in the gap": ["HSE06", "HISS", "TASK"], "under the valence edge": ["r²SCAN"]}, "in_HSE06": {"both_charges_can_be_the_lowest": true, "mass_weighted_distortion_angstrom_root_u": 8.6, "note": "The two charges differ in their bonds, so the distortion and any relaxation energy include that rebonding, which may have a barrier.", "from the edges of amorphous HfO₂, eV": {"over_valence": 0.73, "under_conduction": 4.82}, "from the edges of amorphous SiO₂, eV": {"over_valence": 1.52, "under_conduction": 5.95}, "at the fixed atoms of charge +5": {"vertical_level_eV": 2.57, "relaxation_energy_eV": 1.84}, "at the fixed atoms of charge +4": {"vertical_level_eV": -1.08, "relaxation_energy_eV": 1.81}}}, {"charges": "+4/+3", "eV": {"HSE06": 1.43, "HISS": 2.06, "TASK": 0.67, "r²SCAN": 0.64}, "against amorphous HfO₂": {"in the gap": ["HSE06", "HISS", "TASK", "r²SCAN"]}, "in_HSE06": {"both_charges_can_be_the_lowest": false, "mass_weighted_distortion_angstrom_root_u": 23.2, "note": "The two charges differ in their bonds, so the distortion and any relaxation energy include that rebonding, which may have a barrier.", "from the edges of amorphous HfO₂, eV": {"over_valence": 1.43, "under_conduction": 4.12}, "from the edges of amorphous SiO₂, eV": {"over_valence": 2.22, "under_conduction": 5.25}, "at the fixed atoms of charge +4": {"vertical_level_eV": 3.7, "relaxation_energy_eV": 2.27}}}, {"charges": "+4/+2", "eV": {"HSE06": 1.41, "HISS": 1.96, "TASK": 0.43, "r²SCAN": 0.53}, "against amorphous HfO₂": {"in the gap": ["HSE06", "HISS", "TASK", "r²SCAN"]}}, {"charges": "+4/+1", "eV": {"HSE06": 1.4, "HISS": 1.93, "TASK": 0.54, "r²SCAN": 0.56}, "against amorphous HfO₂": {"in the gap": ["HSE06", "HISS", "TASK", "r²SCAN"]}, "in_HSE06": {"both_charges_can_be_the_lowest": true, "mass_weighted_distortion_angstrom_root_u": 29.4, "note": "The two charges differ in their bonds, so the distortion and any relaxation energy include that rebonding, which may have a barrier.", "from the edges of amorphous HfO₂, eV": {"over_valence": 1.4, "under_conduction": 4.16}, "from the edges of amorphous SiO₂, eV": {"over_valence": 2.18, "under_conduction": 5.29}}}, {"charges": "+3/+2", "eV": {"HSE06": 1.39, "HISS": 1.85, "TASK": 0.2, "r²SCAN": 0.42}, "against amorphous HfO₂": {"in the gap": ["HSE06", "HISS", "TASK", "r²SCAN"]}, "in_HSE06": {"both_charges_can_be_the_lowest": false, "mass_weighted_distortion_angstrom_root_u": 27.7, "note": "The two charges differ in their bonds, so the distortion and any relaxation energy include that rebonding, which may have a barrier.", "from the edges of amorphous HfO₂, eV": {"over_valence": 1.39, "under_conduction": 4.17}, "from the edges of amorphous SiO₂, eV": {"over_valence": 2.17, "under_conduction": 5.3}, "at the fixed atoms of charge +2": {"vertical_level_eV": -0.54, "relaxation_energy_eV": 1.92}}}, {"charges": "+2/+1", "eV": {"HSE06": 1.37, "HISS": 1.88, "TASK": 0.74, "r²SCAN": 0.62}, "against amorphous HfO₂": {"in the gap": ["HSE06", "HISS", "TASK", "r²SCAN"]}, "in_HSE06": {"both_charges_can_be_the_lowest": false, "mass_weighted_distortion_angstrom_root_u": 17.5, "note": "The two charges differ in their bonds, so the distortion and any relaxation energy include that rebonding, which may have a barrier.", "from the edges of amorphous HfO₂, eV": {"over_valence": 1.37, "under_conduction": 4.18}, "from the edges of amorphous SiO₂, eV": {"over_valence": 2.16, "under_conduction": 5.31}, "at the fixed atoms of charge +2": {"vertical_level_eV": 3.51, "relaxation_energy_eV": 2.13}, "at the fixed atoms of charge +1": {"vertical_level_eV": -0.1, "relaxation_energy_eV": 1.48}, "eV in a cell of twice the area": 1.48}}, {"charges": "+1/0", "eV": {"HSE06": 2.22, "HISS": 2.64, "TASK": 1.34, "r²SCAN": 1.29}, "against amorphous HfO₂": {"in the gap": ["HSE06", "HISS", "TASK", "r²SCAN"]}, "in_HSE06": {"both_charges_can_be_the_lowest": true, "mass_weighted_distortion_angstrom_root_u": 7.2, "note": "The two charges differ in their bonds, so the distortion and any relaxation energy include that rebonding, which may have a barrier.", "from the edges of amorphous HfO₂, eV": {"over_valence": 2.22, "under_conduction": 3.33}, "from the edges of amorphous SiO₂, eV": {"over_valence": 3.01, "under_conduction": 4.46}, "at the fixed atoms of charge +1": {"vertical_level_eV": 5.56, "relaxation_energy_eV": 3.34}, "at the fixed atoms of charge 0": {"vertical_level_eV": -0.15, "relaxation_energy_eV": 2.37}, "eV in a cell of twice the area": 2.19}}, {"charges": "0/−1", "eV": {"HSE06": 2.26, "HISS": 2.94, "TASK": 1.55, "r²SCAN": 1.54}, "against amorphous HfO₂": {"in the gap": ["HSE06", "HISS", "TASK", "r²SCAN"]}, "in_HSE06": {"both_charges_can_be_the_lowest": true, "mass_weighted_distortion_angstrom_root_u": 3.9, "from the edges of amorphous HfO₂, eV": {"over_valence": 2.26, "under_conduction": 3.29}, "from the edges of amorphous SiO₂, eV": {"over_valence": 3.05, "under_conduction": 4.42}, "at the fixed atoms of charge 0": {"vertical_level_eV": 3.61, "relaxation_energy_eV": 1.34}, "at the fixed atoms of charge −1": {"vertical_level_eV": 0.97, "relaxation_energy_eV": 1.3}, "eV in a cell of twice the area": 2.25}}], "U = E(q+1) + E(q−1) − 2E(q), in eV, by q": {"+4": {"HSE06": 0.7, "HISS": 1.01, "TASK": 0.36, "r²SCAN": 0.75}, "+3": {"HSE06": -0.05, "HISS": -0.21, "TASK": -0.47, "r²SCAN": -0.22}, "+2": {"HSE06": -0.01, "HISS": 0.03, "TASK": 0.55, "r²SCAN": 0.2}, "+1": {"HSE06": 0.85, "HISS": 0.76, "TASK": 0.6, "r²SCAN": 0.67}, "0": {"HSE06": 0.04, "HISS": 0.3, "TASK": 0.21, "r²SCAN": 0.25}}, "charge_states": [{"charge": "+5", "formation_energy_eV": {"HSE06": -1.88, "HISS": -4.09, "r²SCAN": 2.33}, "in_HSE06": {"net_spin_moment_mu_B": 0, "atoms": [{"atom": "N226", "bonds_angstrom": {"O79": 1.242, "O210": 1.266}, "bond_angles_degrees": [113.6], "iao_charge": 0.37}, {"atom": "Hf1", "bonds_angstrom": {"O224": 1.958, "O215": 1.971, "O47": 2.007, "O77": 2.04, "O210": 2.294, "O161": 2.462}, "iao_charge": 1.59, "iao_charge_in_the_clean_stack": 1.58}, {"atom": "O43", "bonds_angstrom": {"Hf14": 2.081, "Hf19": 2.166, "Hf35": 2.21}, "bond_angles_degrees": [94.1, 95.1, 149.7], "iao_charge": -0.82, "iao_charge_in_the_clean_stack": -0.81}, {"atom": "O79", "bonds_angstrom": {"N226": 1.242, "Hf6": 2.424, "Hf3": 2.496}, "bond_angles_degrees": [105.0, 117.4, 137.1], "iao_charge": -0.34, "iao_charge_in_the_clean_stack": -0.74}, {"atom": "Hf6", "bonds_angstrom": {"O171": 1.959, "O119": 1.977, "O107": 2.019, "O98": 2.063, "O79": 2.424, "O191": 2.491}, "iao_charge": 1.57, "iao_charge_in_the_clean_stack": 1.6}, {"atom": "O77", "bonds_angstrom": {"Hf1": 2.04, "Hf23": 2.073, "Hf33": 2.101}, "bond_angles_degrees": [92.5, 98.4, 156.5], "iao_charge": -0.72, "iao_charge_in_the_clean_stack": -0.76}, {"atom": "Hf35", "bonds_angstrom": {"O160": 2.035, "O171": 2.044, "O108": 2.049, "O224": 2.06, "O184": 2.18, "O43": 2.21}, "iao_charge": 1.55, "iao_charge_in_the_clean_stack": 1.5}], "new_bonds_angstrom": {"Hf1–O77": 2.04, "Hf1–O161": 2.46, "Hf3–O64": 2.26, "Hf3–O97": 2.16, "Hf6–O79": 2.42, "Hf15–O115": 2.83, "Hf22–O216": 2.33, "Hf23–O58": 2.41, "Hf35–O184": 2.18, "Hf37–O186": 2.51, "O79–N226": 1.24, "O210–N226": 1.27}, "broken_bonds_angstrom": {"Hf1–O43": 3.21, "Hf1–O79": 3.88, "Hf6–O77": 3.78, "Hf35–O79": 3.47}, "largest_move_of_a_host_atom_angstrom": {"within 5 Å": 1.19, "beyond": 1.08}, "localised_orbitals": [{"eV": 1.85, "spin": "both", "filling": 0.0, "share_on_the_near_atoms": 0.96, "largest_shares": {"N226": 0.5, "O79": 0.22, "O210": 0.16}}], "included_correction_for_periodic_images_eV": 1.07, "near_atoms_angstrom": {"O79": [-1.52, -0.41, -0.17], "O107": [1.36, -0.51, -1.46], "Hf6": [0.16, -2.02, -0.84], "O191": [0.67, -1.5, 1.54], "Hf24": [1.03, 0.51, 2.08], "N226": [-2.16, -0.97, 0.73], "O195": [2.52, 1.03, 0.68], "Hf3": [-1.7, 1.69, -1.51], "O222": [0.58, 2.39, 1.47], "O120": [-0.86, 0.35, -2.79], "O162": [-0.95, 0.61, 2.78], "O109": [0.17, 2.53, -1.63], "O114": [-2.01, 2.3, 0.73], "Hf20": [1.73, 2.87, -0.26], "O210": [-3.23, -0.37, 1.05], "Hf38": [1.12, 0.98, -3.14], "Hf33": [3.38, -0.15, -1.15], "O171": [-1.04, -2.62, -2.26], "O98": [-0.31, -3.77, 0.14], "O119": [1.5, -3.26, -1.6], "O77": [3.83, -1.8, 0.07], "O43": [-2.97, -3.51, -0.2], "Hf35": [-3.09, -2.7, -2.25], "O108": [-3.12, -1.03, -3.44], "O224": [-4.56, -1.6, -1.33], "O215": [5.02, 0.46, 0.22], "Hf23": [3.67, -3.04, 1.73], "O161": [4.37, -1.22, 2.51], "Hf14": [-1.67, -5.05, -0.73], "Hf1": [-5.23, -1.34, 0.49], "O160": [-2.86, -4.71, -2.45], "Hf19": [-3.88, -4.59, 1.44], "O47": [-5.28, -3.12, 1.42], "O184": [-4.67, -3.15, -3.69]}}, "higher_forms_without_the_electronic_search": {"HSE06": [{"eV_higher": 0.05, "net_spin_moment_mu_B": 0, "new_bonds_angstrom": {"Hf1–O77": 2.03, "Hf1–O161": 2.42, "Hf3–O64": 2.21, "Hf3–O97": 2.13, "Hf6–O79": 2.41, "Hf22–O216": 2.35, "Hf23–O58": 2.38, "Hf35–O184": 2.24, "Hf37–O186": 2.51, "O79–N226": 1.24, "O210–N226": 1.25}, "broken_bonds_angstrom": {"Hf1–O43": 3.24, "Hf1–O79": 4.15, "Hf6–O77": 3.69, "Hf35–O79": 3.63}}]}}, {"charge": "+4", "formation_energy_eV": {"HSE06": -1.15, "HISS": -3.04, "r²SCAN": 2.23}, "in_HSE06": {"net_spin_moment_mu_B": 1, "atoms": [{"atom": "N226", "bonds_angstrom": {"O79": 1.336, "O210": 1.355, "Hf35": 2.58}, "bond_angles_degrees": [112.2, 121.5, 126.4], "iao_charge": 0.1}, {"atom": "Hf1", "bonds_angstrom": {"O224": 1.952, "O215": 1.977, "O47": 2.014, "O77": 2.119, "O210": 2.223, "O161": 2.42}, "iao_charge": 1.61, "iao_charge_in_the_clean_stack": 1.58}, {"atom": "O43", "bonds_angstrom": {"Hf14": 2.079, "Hf19": 2.106, "Hf35": 2.189}, "bond_angles_degrees": [94.7, 96.9, 150.8], "iao_charge": -0.8, "iao_charge_in_the_clean_stack": -0.81}, {"atom": "O79", "bonds_angstrom": {"N226": 1.336, "Hf3": 2.277, "Hf6": 2.314}, "bond_angles_degrees": [100.2, 103.8, 126.8], "iao_charge": -0.48, "iao_charge_in_the_clean_stack": -0.74}, {"atom": "Hf6", "bonds_angstrom": {"O171": 1.963, "O119": 2.014, "O107": 2.02, "O98": 2.093, "O79": 2.314, "O191": 2.377}, "iao_charge": 1.58, "iao_charge_in_the_clean_stack": 1.6}, {"atom": "O77", "bonds_angstrom": {"Hf23": 2.033, "Hf33": 2.093, "Hf1": 2.119}, "bond_angles_degrees": [91.3, 97.2, 161.1], "iao_charge": -0.73, "iao_charge_in_the_clean_stack": -0.76}, {"atom": "Hf35", "bonds_angstrom": {"O171": 2.03, "O160": 2.039, "O108": 2.051, "O224": 2.058, "O43": 2.189, "O184": 2.459, "N226": 2.58}, "iao_charge": 1.53, "iao_charge_in_the_clean_stack": 1.5}], "new_bonds_angstrom": {"Hf1–O77": 2.12, "Hf1–O161": 2.42, "Hf3–O64": 2.36, "Hf3–O97": 2.22, "Hf6–O79": 2.31, "Hf22–O216": 2.42, "Hf23–O58": 2.4, "Hf35–O184": 2.46, "Hf35–N226": 2.58, "Hf37–O186": 2.53, "O79–N226": 1.34, "O210–N226": 1.35}, "broken_bonds_angstrom": {"Hf1–O43": 3.19, "Hf1–O79": 4.2, "Hf6–O77": 3.69, "Hf35–O79": 3.47}, "largest_move_of_a_host_atom_angstrom": {"within 5 Å": 1.45, "beyond": 0.5}, "hirshfeld_spins": {"N226": 0.58, "O210": 0.16, "O79": 0.16}, "hyperfine_couplings_MHz": [{"atom": "N226", "isotope": "N-14", "isotropic": 47.0, "principal_values": [5.4, 7.0, 128.8]}, {"atom": "O210", "isotope": "O-17", "isotropic": -18.1, "principal_values": [-72.6, 8.0, 10.4]}, {"atom": "O79", "isotope": "O-17", "isotropic": -15.1, "principal_values": [-70.1, 10.9, 13.8]}, {"atom": "Hf3", "isotope": "Hf-177", "isotropic": 8.2, "principal_values": [6.0, 6.8, 11.6]}], "localised_orbitals": [{"eV": -0.18, "spin": "up", "filling": 1.0, "share_on_the_near_atoms": 0.93, "largest_shares": {"N226": 0.44, "O210": 0.2, "O79": 0.19}}, {"eV": 3.29, "spin": "down", "filling": 0.0, "share_on_the_near_atoms": 0.93, "largest_shares": {"N226": 0.49, "O79": 0.14, "O210": 0.13}}], "included_correction_for_periodic_images_eV": 0.56, "near_atoms_angstrom": {"O79": [-1.24, -0.21, -0.23], "O107": [1.37, -0.5, -1.48], "Hf6": [0.18, -1.96, -0.75], "O191": [0.72, -1.55, 1.52], "Hf24": [1.03, 0.47, 2.06], "N226": [-2.42, -0.85, -0.22], "Hf3": [-1.65, 1.64, -1.5], "O195": [2.51, 1.03, 0.67], "O222": [0.58, 2.37, 1.53], "O162": [-0.94, 0.43, 2.79], "O109": [0.18, 2.54, -1.62], "O120": [-0.81, 0.4, -2.91], "O114": [-1.95, 2.32, 0.66], "O210": [-3.19, -0.47, 0.83], "Hf20": [1.73, 2.86, -0.23], "Hf38": [1.15, 1.0, -3.14], "O171": [-1.01, -2.57, -2.2], "Hf33": [3.39, -0.16, -1.14], "O98": [-0.3, -3.77, 0.18], "O119": [1.51, -3.24, -1.56], "O77": [3.75, -1.79, 0.13], "Hf35": [-3.03, -2.57, -2.04], "O43": [-2.96, -3.53, -0.08], "O108": [-3.12, -0.97, -3.33], "O215": [5.0, 0.44, 0.22], "Hf23": [3.66, -3.05, 1.72], "O224": [-4.76, -1.7, -1.33], "O161": [4.43, -1.24, 2.54], "Hf14": [-1.66, -5.04, -0.68], "Hf1": [-5.21, -1.35, 0.54], "O160": [-2.88, -4.57, -2.37], "Hf19": [-3.89, -4.61, 1.47], "O47": [-5.32, -3.16, 1.41], "O184": [-4.72, -3.09, -3.76]}}, "higher_forms_without_the_electronic_search": {"HSE06": [{"eV_higher": 0.11, "net_spin_moment_mu_B": 1, "new_bonds_angstrom": {"Hf1–O77": 2.13, "Hf1–O161": 2.53, "Hf3–O64": 2.39, "Hf3–O97": 2.27, "Hf6–O79": 2.3, "Hf22–O216": 2.36, "Hf23–O58": 2.45, "Hf35–O184": 2.21, "Hf37–O186": 2.52, "O79–N226": 1.35, "O210–N226": 1.38}, "broken_bonds_angstrom": {"Hf1–O43": 3.17, "Hf1–O79": 3.81, "Hf6–O77": 3.86, "Hf35–O79": 3.38}}], "r²SCAN": [{"eV_higher": 0.1, "net_spin_moment_mu_B": 1, "new_bonds_angstrom": {"Hf1–O77": 2.14, "Hf1–O161": 2.57, "Hf3–O64": 2.41, "Hf3–O97": 2.27, "Hf6–O79": 2.3, "Hf22–O216": 2.35, "Hf23–O58": 2.45, "Hf35–O184": 2.22, "Hf37–O186": 2.53, "O79–N226": 1.37, "O210–N226": 1.4}, "broken_bonds_angstrom": {"Hf1–O43": 3.16, "Hf1–O79": 3.8, "Hf6–O77": 3.85, "Hf35–O79": 3.36, "Hf37–O184": 3.48}}, {"eV_higher": 0.26, "net_spin_moment_mu_B": 1, "new_bonds_angstrom": {"Hf1–O77": 2.42, "Hf1–O161": 2.36, "Hf3–O64": 2.28, "Hf3–O97": 2.27, "Hf6–O79": 2.23, "Hf20–N226": 2.84, "Hf22–O216": 2.39, "Hf23–O58": 2.44, "Hf24–N226": 2.41, "Hf35–O184": 2.21, "Hf37–O186": 2.57, "O79–N226": 1.36, "O107–N226": 1.36}, "broken_bonds_angstrom": {"Hf1–O43": 3.18, "Hf1–O79": 4.4, "Hf6–O77": 3.84, "Hf31–O89": 2.85, "Hf35–O79": 3.79, "Hf37–O184": 3.46, "Hf38–O107": 2.88}}, {"eV_higher": 0.53, "net_spin_moment_mu_B": 1, "new_bonds_angstrom": {"Hf1–O77": 2.15, "Hf1–O161": 2.48, "Hf3–O64": 2.41, "Hf3–O97": 2.25, "Hf6–O79": 2.39, "Hf22–O216": 2.34, "Hf23–O58": 2.41, "Hf35–O184": 2.23, "Hf36–N226": 2.23, "Hf37–O186": 2.54, "O79–N226": 1.38, "O210–N226": 1.31}, "broken_bonds_angstrom": {"Hf1–O43": 3.15, "Hf1–O79": 3.74, "Hf6–O77": 3.81, "Hf35–O79": 3.37, "Hf36–O210": 2.85, "Hf37–O184": 3.47}}]}}, {"charge": "+3", "formation_energy_eV": {"HSE06": 0.28, "HISS": -0.98, "r²SCAN": 2.87}, "in_HSE06": {"net_spin_moment_mu_B": 0, "atoms": [{"atom": "N226", "bonds_angstrom": {"O107": 1.416, "O195": 1.45, "Hf24": 2.277, "Hf20": 2.339, "Hf3": 2.74}, "iao_charge": -0.2}, {"atom": "Hf1", "bonds_angstrom": {"O210": 1.918, "O224": 2.044, "O47": 2.049, "O215": 2.069, "O161": 2.254, "O77": 2.284}, "iao_charge": 1.58, "iao_charge_in_the_clean_stack": 1.58}, {"atom": "O43", "bonds_angstrom": {"Hf19": 2.105, "Hf14": 2.105, "Hf35": 2.161}, "bond_angles_degrees": [91.4, 95.7, 151.3], "iao_charge": -0.8, "iao_charge_in_the_clean_stack": -0.81}, {"atom": "O79", "bonds_angstrom": {"Hf3": 2.036, "Hf6": 2.118, "Hf35": 2.122}, "bond_angles_degrees": [96.0, 119.6, 125.2], "iao_charge": -0.76, "iao_charge_in_the_clean_stack": -0.74}, {"atom": "Hf6", "bonds_angstrom": {"O98": 2.013, "O171": 2.037, "O119": 2.04, "O79": 2.118, "O107": 2.131, "O191": 2.234}, "iao_charge": 1.57, "iao_charge_in_the_clean_stack": 1.6}, {"atom": "O77", "bonds_angstrom": {"Hf23": 1.986, "Hf33": 2.073, "Hf1": 2.284}, "bond_angles_degrees": [87.9, 94.0, 168.4], "iao_charge": -0.76, "iao_charge_in_the_clean_stack": -0.76}, {"atom": "Hf10", "bonds_angstrom": {"O179": 1.924, "O215": 1.937, "O177": 1.962, "O91": 1.995, "O220": 2.52}, "iao_charge": 1.57, "iao_charge_in_the_clean_stack": 1.6}, {"atom": "O195", "bonds_angstrom": {"N226": 1.45, "Hf24": 2.163, "Hf20": 2.227, "Hf33": 2.364}, "bond_angles_degrees": [75.3, 75.8, 94.5, 104.1, 104.4, 146.1], "iao_charge": -0.49, "iao_charge_in_the_clean_stack": -0.82}], "new_bonds_angstrom": {"Hf1–O77": 2.28, "Hf1–O161": 2.25, "Hf3–N226": 2.74, "Hf6–O79": 2.12, "Hf14–O171": 2.52, "Hf20–N226": 2.34, "Hf22–O216": 2.64, "Hf23–O58": 2.53, "Hf24–N226": 2.28, "O107–N226": 1.42, "O195–N226": 1.45}, "broken_bonds_angstrom": {"Hf1–O43": 3.19, "Hf1–O79": 3.86, "Hf6–O77": 3.68, "Hf10–O195": 3.04, "Hf31–O89": 2.92}, "largest_move_of_a_host_atom_angstrom": {"within 5 Å": 0.94, "beyond": 1.05}, "localised_orbitals": [{"eV": -0.47, "spin": "both", "filling": 1.0, "share_on_the_near_atoms": 0.87, "largest_shares": {"N226": 0.41, "O107": 0.16, "O195": 0.14}}], "included_correction_for_periodic_images_eV": 0.66, "near_atoms_angstrom": {"N226": [0.95, 0.46, -0.07], "O107": [1.25, -0.5, -1.07], "O79": [-1.58, -0.86, -0.61], "Hf3": [-1.48, 1.1, -1.16], "Hf6": [0.07, -2.17, -0.45], "Hf24": [0.85, 0.35, 2.2], "O195": [2.23, 0.71, 0.56], "O191": [0.61, -1.71, 1.67], "O114": [-1.82, 2.19, 0.69], "O222": [0.64, 2.3, 1.73], "O109": [0.03, 2.52, -1.65], "O120": [-0.77, 0.39, -2.97], "O162": [-1.04, 0.33, 2.9], "Hf20": [1.61, 2.69, -0.23], "Hf38": [1.12, 1.07, -3.29], "O171": [-0.92, -2.89, -2.08], "Hf33": [3.5, -0.26, -1.18], "O119": [1.5, -3.26, -1.41], "Hf35": [-2.83, -2.19, -1.69], "O210": [-3.69, -0.33, 1.48], "O98": [-0.29, -3.99, 0.32], "O77": [3.69, -1.85, 0.13], "O43": [-2.86, -3.4, 0.1], "O91": [3.41, 3.34, 0.63], "O215": [4.83, 0.45, 0.26], "Hf23": [3.68, -3.14, 1.65], "O224": [-4.71, -1.58, -1.23], "O177": [-4.27, 2.57, 1.46], "Hf14": [-1.74, -4.91, -0.83], "O161": [4.45, -1.31, 2.52], "Hf1": [-5.18, -1.29, 0.74], "Hf10": [4.83, 2.1, 1.28], "O179": [4.54, 1.28, 3.0], "Hf19": [-3.86, -4.67, 1.45], "O220": [-5.48, 3.01, -0.96], "O47": [-5.3, -3.24, 1.38]}}, "higher_forms_without_the_electronic_search": {"HSE06": [{"eV_higher": 0.07, "net_spin_moment_mu_B": 0, "new_bonds_angstrom": {"Hf1–O77": 2.42, "Hf1–O161": 2.33, "Hf3–O64": 2.44, "Hf3–O97": 2.46, "Hf6–O79": 2.15, "Hf20–N226": 2.83, "Hf22–O216": 2.48, "Hf23–O58": 2.46, "Hf24–N226": 2.31, "Hf35–O184": 2.25, "Hf37–O186": 2.58, "O79–N226": 1.46, "O107–N226": 1.46}, "broken_bonds_angstrom": {"Hf1–O43": 3.19, "Hf1–O79": 4.28, "Hf6–O77": 3.72, "Hf31–O89": 2.87, "Hf35–O79": 3.63}}], "r²SCAN": [{"eV_higher": 0.02, "net_spin_moment_mu_B": 2, "new_bonds_angstrom": {"Hf1–O161": 2.37, "Hf3–O64": 2.35, "Hf3–O97": 2.18, "Hf6–N226": 2.41, "Hf22–O216": 2.53, "Hf23–O58": 2.51, "O79–N226": 1.25}, "broken_bonds_angstrom": {"Hf1–O43": 3.13, "Hf1–O79": 3.35}}, {"eV_higher": 0.25, "net_spin_moment_mu_B": 0, "new_bonds_angstrom": {"Hf1–O161": 2.42, "Hf3–O64": 2.36, "Hf3–O97": 2.26, "Hf6–N226": 2.36, "Hf22–O216": 2.53, "Hf23–O58": 2.53, "O79–N226": 1.24}, "broken_bonds_angstrom": {"Hf1–O43": 3.1, "Hf1–O79": 3.42}}, {"eV_higher": 0.34, "net_spin_moment_mu_B": 0, "new_bonds_angstrom": {"Hf1–O77": 2.33, "Hf1–O161": 2.27, "Hf3–N226": 2.73, "Hf6–O79": 2.13, "Hf14–O171": 2.56, "Hf20–N226": 2.23, "Hf22–O216": 2.52, "Hf23–O58": 2.54, "Hf24–N226": 2.12, "O195–N226": 1.48, "O222–N226": 1.49}, "broken_bonds_angstrom": {"Hf1–O43": 3.28, "Hf1–O79": 3.99, "Hf6–O77": 3.39, "Hf10–O195": 2.98, "Hf20–O222": 2.93, "Hf33–O195": 2.87}}]}}, {"charge": "+2", "formation_energy_eV": {"HSE06": 1.67, "HISS": 0.87, "r²SCAN": 3.29}, "in_HSE06": {"net_spin_moment_mu_B": 1, "atoms": [{"atom": "N226", "bonds_angstrom": {"O79": 1.337, "Hf3": 2.15, "Hf35": 2.224, "Hf1": 2.768}, "bond_angles_degrees": [76.6, 81.3, 124.6, 125.2, 125.7, 130.6], "iao_charge": -0.32}, {"atom": "O79", "bonds_angstrom": {"N226": 1.337, "Hf3": 2.254, "Hf6": 2.268}, "bond_angles_degrees": [68.1, 116.6, 140.9], "iao_charge": -0.41, "iao_charge_in_the_clean_stack": -0.74}, {"atom": "Hf1", "bonds_angstrom": {"O210": 1.898, "O224": 1.985, "O47": 2.002, "O215": 2.119, "O43": 2.271, "N226": 2.768}, "iao_charge": 1.58, "iao_charge_in_the_clean_stack": 1.58}, {"atom": "Hf35", "bonds_angstrom": {"O108": 1.967, "O171": 1.97, "O160": 2.053, "O224": 2.057, "N226": 2.224, "O43": 2.616}, "iao_charge": 1.49, "iao_charge_in_the_clean_stack": 1.5}], "new_bonds_angstrom": {"Hf1–N226": 2.77, "Hf3–O64": 2.72, "Hf3–O97": 2.41, "Hf3–N226": 2.15, "Hf6–O79": 2.27, "Hf35–N226": 2.22, "O79–N226": 1.34}, "broken_bonds_angstrom": {"Hf1–O79": 3.78, "Hf35–O79": 3.18}, "largest_move_of_a_host_atom_angstrom": {"within 5 Å": 1.75, "beyond": 0.26}, "hirshfeld_spins": {"N226": 0.55, "O79": 0.26}, "hyperfine_couplings_MHz": [{"atom": "O79", "isotope": "O-17", "isotropic": -32.6, "principal_values": [-126.3, 12.4, 16.1]}, {"atom": "N226", "isotope": "N-14", "isotropic": 30.0, "principal_values": [-4.4, -1.9, 96.4]}, {"atom": "Hf35", "isotope": "Hf-177", "isotropic": 31.0, "principal_values": [26.7, 27.0, 39.3]}, {"atom": "O210", "isotope": "O-17", "isotropic": -7.5, "principal_values": [-17.7, -2.5, -2.3]}], "localised_orbitals": [{"eV": -0.28, "spin": "up", "filling": 1.0, "share_on_the_near_atoms": 0.84, "largest_shares": {"N226": 0.38, "O79": 0.21, "O78": 0.1}}, {"eV": -0.05, "spin": "up", "filling": 1.0, "share_on_the_near_atoms": 0.91, "largest_shares": {"N226": 0.43, "O79": 0.25, "O210": 0.07}}, {"eV": 0.01, "spin": "down", "filling": 1.0, "share_on_the_near_atoms": 0.9, "largest_shares": {"N226": 0.43, "O79": 0.23, "O78": 0.07}}, {"eV": 3.16, "spin": "down", "filling": 0.0, "share_on_the_near_atoms": 0.95, "largest_shares": {"N226": 0.49, "O79": 0.22}}], "included_correction_for_periodic_images_eV": 0.13, "near_atoms_angstrom": {"O79": [-0.81, -0.37, -0.31], "Hf6": [0.73, -2.02, -0.56], "N226": [-2.02, -0.6, -0.83], "O191": [0.61, -1.54, 1.73], "O107": [1.48, -0.61, -1.78], "Hf24": [1.0, 0.46, 2.16], "Hf3": [-1.63, 1.44, -1.37], "O195": [2.5, 0.89, 0.69], "O222": [0.58, 2.33, 1.55], "O109": [0.18, 2.46, -1.56], "O162": [-0.94, 0.58, 2.9], "O120": [-0.81, 0.4, -2.97], "O114": [-1.98, 2.29, 0.71], "Hf20": [1.76, 2.75, -0.17], "O77": [2.79, -1.85, 0.1], "O171": [-0.55, -2.55, -2.16], "Hf38": [1.18, 0.98, -3.14], "O210": [-3.37, -0.42, 1.57], "Hf35": [-2.5, -2.26, -2.24], "O43": [-2.97, -3.3, 0.11], "Hf1": [-4.35, -1.52, 0.36], "O108": [-3.01, -1.13, -3.77], "O224": [-4.38, -1.7, -1.61], "O215": [5.05, -0.13, 0.23], "O160": [-2.89, -4.27, -2.31], "O47": [-5.35, -3.01, 1.25]}}, "change of HSE06's formation energy in a cell of twice the area, eV": -0.09, "higher_forms_without_the_electronic_search": {"r²SCAN": [{"eV_higher": 0.07, "net_spin_moment_mu_B": 1, "new_bonds_angstrom": {"Hf3–N226": 2.36, "Hf6–N226": 2.2, "Hf24–N226": 2.47, "O107–N226": 1.38}}, {"eV_higher": 3.04, "net_spin_moment_mu_B": 1, "new_bonds_angstrom": {"Hf1–O77": 2.29, "Hf1–O161": 2.31, "Hf3–O97": 2.4, "Hf6–O79": 2.13, "Hf14–O171": 2.53, "Hf20–N226": 2.27, "Hf23–O58": 2.52, "Hf24–N226": 2.24, "O107–N226": 1.43, "O195–N226": 1.5}, "broken_bonds_angstrom": {"Hf1–O43": 3.11, "Hf1–O79": 3.9, "Hf6–O77": 3.69, "Hf10–O195": 2.86}}]}}, {"charge": "+1", "formation_energy_eV": {"HSE06": 3.04, "HISS": 2.74, "r²SCAN": 3.91}, "in_HSE06": {"net_spin_moment_mu_B": 0, "atoms": [{"atom": "N226", "bonds_angstrom": {"O107": 1.493, "Hf6": 2.121, "Hf3": 2.269, "Hf24": 2.282}, "bond_angles_degrees": [69.5, 98.3, 111.0, 116.7, 124.0, 128.1], "iao_charge": -0.62}], "new_bonds_angstrom": {"Hf3–N226": 2.27, "Hf6–N226": 2.12, "Hf24–N226": 2.28, "O107–N226": 1.49}, "largest_move_of_a_host_atom_angstrom": {"within 5 Å": 0.61, "beyond": 0.12}, "localised_orbitals": [{"eV": -0.24, "spin": "both", "filling": 1.0, "share_on_the_near_atoms": 0.69, "largest_shares": {"N226": 0.37, "O107": 0.13}}, {"eV": 0.31, "spin": "both", "filling": 1.0, "share_on_the_near_atoms": 0.9, "largest_shares": {"N226": 0.46, "O107": 0.18}}], "included_correction_for_periodic_images_eV": 0.03, "near_atoms_angstrom": {"N226": [0.36, -0.05, -0.32], "O107": [1.23, -0.45, -1.47], "Hf3": [-1.52, 0.99, -1.06], "Hf24": [0.96, 0.32, 1.85], "Hf6": [0.63, -2.16, -0.36], "O191": [0.43, -1.75, 1.8], "O79": [-2.43, -0.78, -0.69], "O222": [0.67, 2.28, 1.53], "O109": [0.09, 2.44, -1.59], "O195": [2.72, 0.95, 0.59], "O162": [-0.91, 0.55, 2.8], "O114": [-1.9, 2.2, 0.75], "O120": [-0.91, 0.38, -2.92], "Hf20": [1.78, 2.7, -0.24], "O77": [2.75, -1.82, 0.19], "O171": [-0.61, -2.62, -2.02], "Hf38": [1.08, 1.01, -3.18]}}, "change of HSE06's formation energy in a cell of twice the area, eV": 0.02, "higher_forms_without_the_electronic_search": {"r²SCAN": [{"eV_higher": 0.29, "net_spin_moment_mu_B": 0, "new_bonds_angstrom": {"Hf1–N226": 2.28, "Hf3–N226": 2.1, "Hf6–O79": 2.19, "Hf35–N226": 2.14, "O79–N226": 1.51}, "broken_bonds_angstrom": {"Hf1–O79": 3.44, "Hf35–O79": 3.14}}, {"eV_higher": 0.67, "net_spin_moment_mu_B": 0, "new_bonds_angstrom": {"Hf3–N226": 2.25, "Hf6–O79": 2.25, "Hf6–N226": 2.35, "Hf9–O100": 2.56, "Hf24–N226": 2.14, "Hf39–O105": 2.33, "O195–N226": 1.52}, "broken_bonds_angstrom": {"Hf1–O79": 3.11, "Hf9–O204": 3.02, "Hf10–O195": 3.03, "Hf11–O69": 3.09, "Hf17–O78": 2.98, "Hf28–O89": 3.17}}, {"eV_higher": 0.78, "net_spin_moment_mu_B": 0, "new_bonds_angstrom": {"Hf3–N226": 2.04, "Hf6–N226": 2.15, "O79–N226": 1.52}}, {"eV_higher": 0.98, "net_spin_moment_mu_B": 2, "new_bonds_angstrom": {"Hf3–N226": 2.2, "Hf6–N226": 2.34, "Hf24–N226": 2.28}}]}}, {"charge": "0", "formation_energy_eV": {"HSE06": 5.26, "HISS": 5.38, "r²SCAN": 5.2}, "in_HSE06": {"net_spin_moment_mu_B": 1, "atoms": [{"atom": "N226", "bonds_angstrom": {"Hf3": 2.128, "Hf6": 2.144, "Hf24": 2.187}, "bond_angles_degrees": [104.5, 124.6, 129.5], "iao_charge": -0.71}], "new_bonds_angstrom": {"Hf3–N226": 2.13, "Hf6–N226": 2.14, "Hf24–N226": 2.19}, "largest_move_of_a_host_atom_angstrom": {"within 5 Å": 0.1, "beyond": 0.05}, "hirshfeld_spins": {"N226": 0.72}, "hyperfine_couplings_MHz": [{"atom": "N226", "isotope": "N-14", "isotropic": 20.1, "principal_values": [-17.1, -16.7, 94.1]}, {"atom": "O107", "isotope": "O-17", "isotropic": -17.3, "principal_values": [-42.6, -4.6, -4.5]}, {"atom": "O191", "isotope": "O-17", "isotropic": -17.1, "principal_values": [-23.9, -14.0, -13.6]}, {"atom": "Hf3", "isotope": "Hf-177", "isotropic": -21.7, "principal_values": [-23.2, -22.3, -19.8]}], "localised_orbitals": [{"eV": -0.12, "spin": "up", "filling": 1.0, "share_on_the_near_atoms": 0.67, "largest_shares": {"N226": 0.36, "O79": 0.14, "O119": 0.06}}, {"eV": 0.03, "spin": "up", "filling": 1.0, "share_on_the_near_atoms": 0.53, "largest_shares": {"N226": 0.24, "O107": 0.2, "O97": 0.11, "O78": 0.06}}, {"eV": 0.22, "spin": "down", "filling": 1.0, "share_on_the_near_atoms": 0.79, "largest_shares": {"N226": 0.45, "O107": 0.11}}, {"eV": 3.39, "spin": "down", "filling": 0.0, "share_on_the_near_atoms": 0.94, "largest_shares": {"N226": 0.62}}], "included_correction_for_periodic_images_eV": 0.0, "near_atoms_angstrom": {"N226": [0.0, 0.0, 0.0], "Hf3": [-1.55, 1.03, -1.04], "Hf6": [0.7, -1.97, -0.5], "Hf24": [0.88, 0.41, 1.96], "O107": [1.52, -0.68, -1.9], "O191": [0.53, -1.68, 1.81], "O79": [-2.49, -0.74, -0.75], "O195": [2.62, 0.95, 0.6], "O109": [0.08, 2.42, -1.54], "O222": [0.66, 2.38, 1.59], "O120": [-0.92, 0.38, -2.88], "O162": [-0.97, 0.61, 2.88], "O114": [-1.96, 2.29, 0.8], "Hf20": [1.76, 2.74, -0.21], "O77": [2.77, -1.82, 0.13], "O171": [-0.58, -2.57, -2.1], "Hf38": [1.1, 0.95, -3.12]}}, "change of HSE06's formation energy in a cell of twice the area, eV": -0.01, "higher_forms_without_the_electronic_search": {"r²SCAN": [{"eV_higher": 0.39, "net_spin_moment_mu_B": 1, "new_bonds_angstrom": {"Hf1–O77": 2.39, "Hf1–O161": 2.35, "Hf3–N226": 2.17, "Hf6–O79": 2.14, "Hf6–N226": 2.37, "Hf20–N226": 2.44, "Hf23–O58": 2.53, "Hf24–N226": 2.13}, "broken_bonds_angstrom": {"Hf1–O43": 3.11, "Hf1–O79": 3.62, "Hf6–O77": 3.5, "Hf20–O69": 2.85}}]}}, {"charge": "−1", "formation_energy_eV": {"HSE06": 7.53, "HISS": 8.32, "r²SCAN": 6.74}, "in_HSE06": {"net_spin_moment_mu_B": 0, "atoms": [{"atom": "N226", "bonds_angstrom": {"Hf3": 1.981, "Hf24": 2.075, "Hf6": 2.088}, "bond_angles_degrees": [105.4, 122.6, 127.9], "iao_charge": -0.92}], "new_bonds_angstrom": {"Hf3–N226": 1.98, "Hf6–N226": 2.09, "Hf24–N226": 2.08}, "largest_move_of_a_host_atom_angstrom": {"within 5 Å": 0.12, "beyond": 0.09}, "localised_orbitals": [{"eV": 0.32, "spin": "both", "filling": 1.0, "share_on_the_near_atoms": 0.49, "largest_shares": {"N226": 0.32, "O78": 0.18, "O97": 0.1}}, {"eV": 0.44, "spin": "both", "filling": 1.0, "share_on_the_near_atoms": 0.76, "largest_shares": {"N226": 0.44, "O107": 0.09, "O119": 0.07}}, {"eV": 1.26, "spin": "both", "filling": 1.0, "share_on_the_near_atoms": 0.92, "largest_shares": {"N226": 0.58, "O107": 0.1}}], "included_correction_for_periodic_images_eV": 0.05, "near_atoms_angstrom": {"N226": [0.07, 0.06, -0.02], "Hf3": [-1.45, 0.97, -0.91], "Hf6": [0.68, -1.87, -0.52], "Hf24": [0.8, 0.39, 1.9], "O191": [0.54, -1.7, 1.83], "O107": [1.61, -0.75, -2.01], "O79": [-2.52, -0.76, -0.78], "O195": [2.69, 0.96, 0.58], "O109": [0.09, 2.48, -1.55], "O222": [0.67, 2.4, 1.6], "O120": [-0.91, 0.39, -2.85], "O114": [-1.95, 2.29, 0.82], "O162": [-1.0, 0.61, 2.9], "Hf20": [1.75, 2.7, -0.21], "O77": [2.76, -1.81, 0.12], "O171": [-0.57, -2.55, -2.12], "Hf38": [1.09, 0.94, -3.09]}}, "change of HSE06's formation energy in a cell of twice the area, eV": -0.03, "higher_forms_without_the_electronic_search": {"r²SCAN": [{"eV_higher": 0.39, "net_spin_moment_mu_B": 0, "new_bonds_angstrom": {"Hf1–O77": 2.38, "Hf1–O161": 2.39, "Hf3–N226": 2.02, "Hf6–O79": 2.13, "Hf6–N226": 2.37, "Hf20–N226": 2.31, "Hf23–O58": 2.56, "Hf24–N226": 2.06}, "broken_bonds_angstrom": {"Hf1–O43": 3.12, "Hf1–O79": 3.63, "Hf6–O77": 3.45, "Hf20–O69": 2.98}}]}}], "to_add_to_HSE06's_formation_energies_eV": {"with O from amorphous HfO₂ that is in equilibrium with the element Hf": -5.2}, "charges_tried_and_not_held": {"r²SCAN": {"−2": "an electron lay in the stack's own empty states, wholly or in part", "−3": "an electron lay in the stack's own empty states, wholly or in part"}}, "agreement_of_the_functionals": {"formation_energies_of_one_sign": "4 of 7"}, "run_times": ["r²SCAN relaxation in our DFT code (225 atoms): 109 s on 16 vCPUs (AMD EPYC).", "search of the defect's forms with the learned potential PET-MAD, 2 runs (225 atoms): 245 to 276 s each on 16 vCPUs (AMD EPYC).", "r²SCAN single point with a search for lower states in our DFT code (225 atoms): 203 s on 16 vCPUs (AMD EPYC).", "r²SCAN rough single points on the proposed forms in our DFT code, 3 runs (225 atoms): 100 to 277 s each on 16 vCPUs (AMD EPYC 9755, Intel Xeon).", "r²SCAN relaxation in our DFT code, 45 runs (225 atoms): 12 to 34 s each on one H100.", "relaxations with a learned potential, and not DFT, 13 runs (225 atoms): 6 to 27 s each on one shared H100.", "r²SCAN single point with a search for lower states in our DFT code, 8 runs (225 atoms): 14 to 22 s each on one H100.", "HSE06 relaxation in our DFT code (225 atoms): 633 s on 16 vCPUs (AMD EPYC).", "HSE06 single point with a search for lower states in our DFT code (225 atoms): 48 s on one H200.", "HSE06 relaxation in our DFT code, 19 runs (225 to 450 atoms): 19 to 214 s each on one H100.", "HSE06 single point with a search for lower states in our DFT code, 19 runs (225 atoms): 42 to 493 s each on one H100.", "HISS single point with a search for lower states in our DFT code, 7 runs (225 atoms): 60 to 70 s each on one H100.", "HISS single point with a search for lower states in our DFT code (225 atoms): 75 s on one H200.", "TASK single point with a search for lower states in our DFT code, 7 runs (225 atoms): 15 to 22 s each on one H100.", "TASK single point with a search for lower states in our DFT code (225 atoms): 191 s on 16 vCPUs (AMD EPYC)."]}